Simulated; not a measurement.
{"series": "Loss of X from GeEtX3 as a radical, in the gas", "what_changes": "the ligand X", "about": "These values are gathered from the members' own records, and the series may have further members that aren't given here. A pair of members is compared in the methods that have both. The methods disagree on it if two put it in opposite orders, each by more than any stated margin, and it's otherwise too close to tell if one is within that margin. Signs are counted likewise. A percentage is null where the mean size is within the margin. Agreement between methods doesn't show that they're right.", "quantities": [{"quantity": "the reaction's enthalpy at 298 K, in kJ/mol", "methods_and_checks": ["Single points, in Gaussian bases, on PBE0-D3(BJ) structures, with shared vibrational and spin–orbit terms. CCSD(T) is in a triple-zeta basis, with MP2's correction to quadruple zeta. A member may never have been made. The check that follows covers only the members that are marked as within it. On 36 measured main-group bond enthalpies (nearly all to H, halogens or alkyls, and none of them to Ga or In), ωB97M-V is off by a mean of 10 kJ/mol (3.1%), and passes the marks that were set beforehand."], "members": [{"member": "GeH3Et (X = H)", "note": "It's within the check.", "ωB97M-V": 351.9, "PBE0-D3(BJ)": 341.6, "r²SCAN-D4": 343.5, "ωB97M(2)": 357.0, "CCSD(T)": 357.6}, {"member": "GeMe3Et (X = Me)", "note": "It's within the check.", "ωB97M-V": 337.2, "PBE0-D3(BJ)": 328.0, "r²SCAN-D4": 310.9, "ωB97M(2)": 343.6, "CCSD(T)": 339.3}, {"member": "GeEtCl3 (X = Cl)", "note": "It's within the check.", "ωB97M-V": 390.1, "PBE0-D3(BJ)": 385.7, "r²SCAN-D4": 383.0, "ωB97M(2)": 395.9, "CCSD(T)": 391.5}], "agreement": {"margin": 4.0, "all methods": {"on_each_member's_sign": {"agree": 3, "disagree": 0}, "on_each_pair's_order": {"agree": 3, "disagree": 0}}, "PBE0-D3(BJ) against ωB97M-V": {"on_each_member's_sign": {"agree": 3, "disagree": 0}, "on_each_pair's_order": {"agree": 3, "disagree": 0}, "mean_difference": -7.97, "mean_absolute_difference_as_percent_of_the_mean_size": 2.2, "mean_absolute_difference_in_changes_between_members_as_percent_of_their_mean_size": 11.2}, "r²SCAN-D4 against ωB97M-V": {"on_each_member's_sign": {"agree": 3, "disagree": 0}, "on_each_pair's_order": {"agree": 3, "disagree": 0}, "mean_difference": -13.9, "mean_absolute_difference_as_percent_of_the_mean_size": 3.9, "mean_absolute_difference_in_changes_between_members_as_percent_of_their_mean_size": 36.3}, "ωB97M(2) against ωB97M-V": {"on_each_member's_sign": {"agree": 3, "disagree": 0}, "on_each_pair's_order": {"agree": 3, "disagree": 0}, "mean_difference": 5.77, "mean_absolute_difference_as_percent_of_the_mean_size": 1.6, "mean_absolute_difference_in_changes_between_members_as_percent_of_their_mean_size": 2.5}, "CCSD(T) against ωB97M-V": {"on_each_member's_sign": {"agree": 3, "disagree": 0}, "on_each_pair's_order": {"agree": 3, "disagree": 0}, "mean_difference": 3.07, "mean_absolute_difference_as_percent_of_the_mean_size": 0.9, "mean_absolute_difference_in_changes_between_members_as_percent_of_their_mean_size": 8.1}}}, {"quantity": "the length of the bond that breaks, in Å", "methods_and_checks": ["Relaxed in PBE0-D3(BJ), in the DFT code. On 33 measured gas-phase bond lengths, PBE0-D3(BJ) is off by a mean of 0.009 Å (0.5%), and passes the marks that were set beforehand."], "members": [{"member": "GeH3Et (X = H)", "PBE0-D3(BJ)": 1.532}, {"member": "GeMe3Et (X = Me)", "PBE0-D3(BJ)": 1.954}, {"member": "GeEtCl3 (X = Cl)", "PBE0-D3(BJ)": 2.137}]}]}